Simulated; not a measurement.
{"reaction": "ZrCl3(NEt2) → ZrCl2(NEt2) + Cl", "what": "Loss of Cl from trichloro(diethylamido)zirconium as a radical, in the gas", "ligands": {"NEt2": "diethylamido"}, "about": "Each species is calculated as one uncharged molecule in vacuum, in its lowest form found, whatever its form in a real solid, liquid or vapour. Molecules are chosen to fill series, and some have never been made.", "series": ["Loss of Cl from MCl3(NEt2) as a radical, in the gas", "Loss of X from Zr(NEt2)X3 as a radical, in the gas", "Loss of Cl from ZrCl3Z as a radical, in the gas"], "method": {"program": "The DFT code, in Gaussian basis sets, with all electrons and scalar relativity (X2C).", "structures": "Shapes, conformers and spins were searched with the learned potential OrbMol-v2. The lowest few of each spin were then relaxed in PBE0-D3(BJ), which also gave the harmonic vibrations. That used x2c-TZVPPall on C and H, and the energies' basis on other atoms.", "energies": "Single points on those structures, each with a search for lower electronic states, in x2c-TZVPPall (quadruple zeta from K on) with added diffuse functions, and with no counterpoise correction. Open shells are unrestricted, and so is a singlet where that lowers it. Each species has the spin that is lowest in ωB97M-V, which is the main method. ωB97M(2) is a double hybrid. Its second-order term can fail badly for a partly filled d shell, above all in the first row.", "CCSD(T)": "On restricted Hartree–Fock orbitals, in x2c-TZVPPall, plus MP2's change on going to x2c-QZVPPall with added diffuse functions. Hf to Hg instead have cc-pwCVTZ-PP and cc-pwCVQZ-PP, with core potentials. The valence is correlated, with any shells just under it, and the rest is frozen. It isn't extrapolated to a complete basis.", "thermal_terms": "An ideal gas at 1 bar, of rigid rotors with PBE0-D3(BJ)'s unscaled harmonic vibrations. The entropy of modes under about 100 cm⁻¹ is damped by Grimme's formula. Only one conformer counts, so entropies and free energies of floppy molecules are rough. All the methods share these terms, and the spin–orbit shift.", "charges_and_bond_orders": "Intrinsic charges and spin populations come from the DFT code's own form of intrinsic atomic orbitals, and bond orders are Wiberg–Mayer indices in similar orbitals.", "spin_orbit_coupling": "Its shift is that of self-consistent two-component PBE0, in a triple-zeta basis with spin–orbit core potentials on heavy atoms. A light degenerate radical has its first-order lowering instead, and a free F, Cl or Br atom has its hydride's shift plus that lowering (an atom's from the DFT code's built-in PBE atom)."}, "check_against_measurements": "This reaction counts as unchecked, as the check had too few cases like it. On 30 measured transition metals' bond enthalpies (nearly all to F, Cl or methyl, and none of them to Zr or Hf), ωB97M-V is off by a mean of 18 kJ/mol (4.8%), and passes the marks that were set beforehand.", "check_of_the_search": "Of 139 random reactions that were searched again, with 2.5 times the effort and other random starts, 0 of 263 species and 2 of 32 saddles came out over 4 kJ/mol lower. The largest fall in a barrier was 41 kJ/mol (13%). The reaction enthalpies moved by a mean of 0.1 kJ/mol (0.04%). That leaves out 1 whose repeat hadn't ended.", "products_less_reactants": {"enthalpy_at_298_K_kJ_per_mol": {"ωB97M-V": 489.3, "PBE0-D3(BJ)": 485.4, "r²SCAN-D4": 490.6, "ωB97M(2)": 488.8, "CCSD(T)": 484.2}, "agreement": "The 5 values agree on its sign. They span 6 kJ/mol, or 1% of ωB97M-V's.", "its_parts_kJ_per_mol": {"ωB97M-V electronic energy": 495.9, "spin–orbit shift": -3.7, "PBE0-D3(BJ) zero-point energy": -4.8, "heating to 298 K": 2.0}, "PBE0-D3(BJ)_entropy_at_298_K_J_per_mol_K": 141, "ωB97M-V_Gibbs_energy_at_1_bar_kJ_per_mol": {"298 K": 447, "500 K": 418, "700 K": 389}, "D3(BJ)_dispersion's_part_of_PBE0's_value_kJ_per_mol": 9.9}, "the_broken_bond_in_PBE0-D3(BJ)": {"ligand": "Cl", "distances_Å": {"Zr–Cl": 2.358}, "bond_order": 0.94, "relaxed_force_constant_N_per_m": 215, "ligand's_intrinsic_charge_e": -0.4, "ligand's_Bader_charge_e": -0.65, "electronic_energy_to_part_the_unrelaxed_fragments_kJ_per_mol": 517, "their_relaxation_afterwards_kJ_per_mol": {"the rest": -26, "the ligand": 0}}, "ceilings_on_the_rate": {"method": "A rough ceiling, as no path was searched: the equilibrium constant, times the rate at which the two products would rejoin if every collision of hard spheres 5 Å across did so, and at most kT/h. A barrier to rejoining, a change of spin or the need to line up makes the real rate lower, perhaps by powers of ten. It's the forward rate alone, in the high-pressure limit, so a small molecule at a reactor's pressure can be far slower, and a surface far faster. The rates aren't checked against measurements, and an error of 10 kJ/mol changes one 8-fold at 300 °C. The methods share their entropies, whose error can be tenfold too, and isn't in the spread.", "200 °C": {"log10_of_the_rate_per_s": {"ωB97M-V": -36.7, "PBE0-D3(BJ)": -36.3, "r²SCAN-D4": -36.9, "ωB97M(2)": -36.7, "CCSD(T)": -36.2}, "spread_across_methods_in_powers_of_ten": 0.7, "in_ωB97M-V": {"set_by": "the products' parting", "ΔH_kJ_per_mol": 489, "log10_of_the_prefactor_of_exp(−ΔH/RT)_per_s": 17.3}}, "300 °C": {"log10_of_the_rate_per_s": {"ωB97M-V": -27.3, "PBE0-D3(BJ)": -27.0, "r²SCAN-D4": -27.4, "ωB97M(2)": -27.3, "CCSD(T)": -26.8}, "spread_across_methods_in_powers_of_ten": 0.6, "in_ωB97M-V": {"set_by": "the products' parting", "ΔH_kJ_per_mol": 489, "log10_of_the_prefactor_of_exp(−ΔH/RT)_per_s": 17.3}}, "400 °C": {"log10_of_the_rate_per_s": {"ωB97M-V": -20.7, "PBE0-D3(BJ)": -20.4, "r²SCAN-D4": -20.8, "ωB97M(2)": -20.7, "CCSD(T)": -20.3}, "spread_across_methods_in_powers_of_ten": 0.5, "in_ωB97M-V": {"set_by": "the products' parting", "ΔH_kJ_per_mol": 489, "log10_of_the_prefactor_of_exp(−ΔH/RT)_per_s": 17.2}}}, "species": [{"species": "ZrCl3(NEt2)", "name": "trichloro(diethylamido)zirconium", "formula": "C4H10Cl3NZr", "spin": "singlet", "starts_relaxed": {"by the learned potential": 32, "by DFT, until clearly higher": 3}, "in_PBE0-D3(BJ)": {"bonds_to_the_centre": [{"ligand": "Cl", "count": 2, "distances_Å": {"Zr–Cl": 2.357}, "bond_order": 0.94, "relaxed_force_constant_N_per_m": 217, "ligand's_intrinsic_charge_e": -0.4}, {"ligand": "Cl", "count": 1, "distances_Å": {"Zr–Cl": 2.343}, "bond_order": 1.01, "relaxed_force_constant_N_per_m": 227, "ligand's_intrinsic_charge_e": -0.36}, {"ligand": "NEt2", "count": 1, "distances_Å": {"Zr–N": 1.967}, "bond_order": 1.15, "relaxed_force_constant_N_per_m": 366, "ligand's_intrinsic_charge_e": -0.13}], "angles_degrees": {"Cl–Zr–Cl": [111, 112, 113], "Cl–Zr–N": [107]}, "centre's_charge_e": {"intrinsic": 1.29, "Bader": 2.36}, "dipole_moment_D": 4.12, "highest_filled_level_eV": -7.38, "orbital_gap_eV": 5.49, "zero_point_energy_kJ_per_mol": 373.8, "entropy_at_298_K_J_per_mol_K": 499, "strongest_harmonic_infrared_bands_[cm⁻¹,km/mol]": [[365, 52], [400, 100], [409, 113], [1225, 62], [3136, 74]], "atoms_Å": "Zr 0.000 0.000 0.000; Cl -2.082 -0.186 -1.089; Cl 1.690 0.575 -1.541; Cl -0.088 1.463 1.828; C -0.362 -3.348 2.459; C 0.670 -2.314 2.043; N 0.448 -1.777 0.714; C 0.540 -2.698 -0.411; C 1.920 -3.296 -0.613; H -1.369 -2.932 2.406; H -0.326 -4.237 1.827; H -0.176 -3.667 3.486; H 1.676 -2.745 2.103; H 0.652 -1.477 2.743; H 0.262 -2.151 -1.329; H -0.221 -3.481 -0.322; H 2.209 -3.922 0.233; H 2.665 -2.509 -0.732; H 1.932 -3.921 -1.507"}}, {"species": "ZrCl2(NEt2)", "name": "dichloro(diethylamido)zirconium", "formula": "C4H10Cl2NZr", "spin": "doublet", "⟨S²⟩_in_ωB97M-V": 0.752, "starts_relaxed": {"by the learned potential": 32, "by DFT, until clearly higher": 2}, "in_PBE0-D3(BJ)": {"bonds_to_the_centre": [{"ligand": "Cl", "count": 1, "distances_Å": {"Zr–Cl": 2.369}, "bond_order": 0.93, "relaxed_force_constant_N_per_m": 196, "ligand's_intrinsic_charge_e": -0.42}, {"ligand": "Cl", "count": 1, "distances_Å": {"Zr–Cl": 2.354}, "bond_order": 0.97, "relaxed_force_constant_N_per_m": 211, "ligand's_intrinsic_charge_e": -0.4}, {"ligand": "NEt2", "count": 1, "distances_Å": {"Zr–N": 1.993}, "bond_order": 1.13, "relaxed_force_constant_N_per_m": 316, "ligand's_intrinsic_charge_e": -0.2}], "angles_degrees": {"Cl–Zr–Cl": [122], "Cl–Zr–N": [118, 120]}, "centre's_charge_e": {"intrinsic": 1.01, "Bader": 1.87}, "centre's_intrinsic_spin_population": 1.06, "dipole_moment_D": 4.17, "highest_filled_level_eV": -5.24, "orbital_gap_eV": 3.51, "zero_point_energy_kJ_per_mol": 369.0, "entropy_at_298_K_J_per_mol_K": 475, "strongest_harmonic_infrared_bands_[cm⁻¹,km/mol]": [[402, 100], [1238, 59], [2993, 59], [3020, 43], [3135, 62]], "atoms_Å": "Zr 0.000 0.000 0.000; Cl -0.875 2.149 0.476; Cl 1.450 -1.105 1.490; C -1.214 0.752 -3.589; C -1.523 -0.108 -2.375; N -0.370 -0.784 -1.794; C 0.190 -1.836 -2.610; C 1.297 -2.585 -1.900; H -2.119 1.253 -3.937; H -0.826 0.154 -4.414; H -0.474 1.515 -3.340; H -1.981 0.535 -1.605; H -2.292 -0.853 -2.619; H -0.610 -2.535 -2.891; H 0.579 -1.418 -3.546; H 0.934 -3.061 -0.986; H 2.118 -1.916 -1.628; H 1.704 -3.363 -2.546"}}, {"species": "Cl", "name": "chlorine atom", "formula": "Cl", "smiles": "[Cl]", "spin": "doublet", "⟨S²⟩_in_ωB97M-V": 0.752}], "run_times": ["search over shapes, conformers and spins, with the learned potential OrbMol-v2, 2 runs (18 to 19 atoms): 136 to 160 s each on 4 vCPUs (AMD EPYC).", "PBE0-D3(BJ) relaxations and vibrations, in the DFT code, 2 runs (18 to 19 atoms): 603 to 766 s each on 8 vCPUs (AMD EPYC).", "single points in four functionals, with PBE0's charges and bond orders, in the DFT code, 2 runs (18 to 19 atoms): 215 to 387 s each on 8 vCPUs (AMD EPYC).", "PBE0-D3(BJ) relaxations and vibrations, in the DFT code (1 atoms): 5 s on 4 vCPUs (Intel Xeon).", "single points in four functionals, with PBE0's charges and bond orders, in the DFT code (1 atoms): 7 s on 4 vCPUs (Intel Xeon).", "PBE0 single points without and with spin–orbit coupling, in the DFT code, 2 runs (18 to 19 atoms): 26 to 132 s each on 8 vCPUs (AMD EPYC).", "CCSD(T) in a triple-zeta basis, and MP2 in a quadruple-zeta one, in the DFT code (19 atoms): 749 s on 32 vCPUs (AMD EPYC).", "CCSD(T) in a triple-zeta basis, and MP2 in a quadruple-zeta one, in the DFT code (18 atoms): 72 s on one H200.", "PBE0 single points without and with spin–orbit coupling, in the DFT code (2 atoms): 3 s on 4 vCPUs (AMD EPYC).", "CCSD(T) in a triple-zeta basis, and MP2 in a quadruple-zeta one, in the DFT code (1 atoms): 4 s on 4 vCPUs (AMD EPYC).", "PBE0-D3(BJ) single points of the two unrelaxed fragments, in the DFT code (18 atoms): 24 s on 8 vCPUs (AMD EPYC)."]}